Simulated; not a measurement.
{"formula": "Na2Pb3UTe6", "space_group": "C2/m", "property": "orbital make-up of the electronic states", "method": {"name": "r²SCAN+rVV10, with Löwdin's projections of the states", "program": "our DFT code", "known_error": "In our tests on 61 crystals, our DFT code and VASP agreed within 0.05 eV on a centre and 1 point on a share nine times in ten, but another choice of orbitals often changes a share by 10 to 60% of itself, and typically moves a centre by 0.1 eV, or by 0.3 for an early metal's d and 0.7 for a metal's p."}, "notes": ["Our DFT code projects the states on free atoms' orbitals, made orthogonal by Löwdin's method, and our own script averages over energy, so counts and shares are approximate.", "A shell's centre is the mean energy of the middle 80% of its filled states, over all its element's atoms, and its marks are the means around their 10% and 90% points. Its count includes its share of the bonds, so a formally empty shell has one too.", "In reality the 5f states of U are much changed by spin–orbit coupling and by correlation, which are left out, so their figures are only a rough guide.", "The shares of the highest filled and the lowest empty state are means over any states that are degenerate with them. Those within 0.3 eV can differ, since a flatter band nearby can outweigh that state.", "The rest of the states lies in shells that aren't named, such as most elements' outer s, or in no orbital, as between the atoms. Most metals' empty p shells aren't projected on, so their neighbours' counts and shares take in part of that weight.", "The d shell of U is wide enough to take in part of the neighbours' states, so its weight in the filled states can be too high.", "These states are calculated without spin–orbit coupling, which would split Pb 6p and Te 5p.", "The remaining notes are on the crystal's structure and ground state.", "A partly filled 5f shell has several states in r²SCAN, and a calculation can end in one that is up to 0.1 eV per atom above the lowest, with another gap and another ranking of the magnetic orders.", "The ground state's moments on uranium are the spins alone, without the orbital moments that spin–orbit coupling brings. The real moments on uranium, and their order, may be quite different, or they may vanish.", "With moments on an open 5f shell, the gap in r²SCAN+rVV10 was typically one to two thirds of HSE06's in our tests, both without spin–orbit coupling, which may narrow them.", "r²SCAN+rVV10 can choose the wrong magnetic order, or give one to a crystal that really has none."], "caution": "The crystal's structure or ground state is in some doubt; see the notes after the results.", "values": {"filled_shells": {"Pb 6s": {"electrons_per_atom": 2.0, "centre_eV": -7.58, "lower_mark_eV": -10.2, "upper_mark_eV": -2.0}, "Pb 6p": {"electrons_per_atom": 1.7, "centre_eV": null, "lower_mark_eV": null, "upper_mark_eV": -1.6}, "U 6d": {"electrons_per_atom": 2.4, "centre_eV": null, "lower_mark_eV": null, "upper_mark_eV": -1.1}, "U 5f": {"electrons_per_atom": 2.9, "centre_eV": -0.73, "lower_mark_eV": -1.8, "upper_mark_eV": -0.3}, "Te 5s": {"electrons_per_atom": 1.7, "centre_eV": -10.65, "lower_mark_eV": -11.4, "upper_mark_eV": -8.5}, "Te 5p": {"electrons_per_atom": 4.5, "centre_eV": -2.03, "lower_mark_eV": -3.9, "upper_mark_eV": -0.9}}, "shares_within_0.3_eV_of_the_valence_band_top_percent": {"U 5f": 52, "Te 5p": 37, "Pb 6s": 5, "Pb 6p": 3, "U 6d": 1, "the rest": 1}, "shares_within_0.3_eV_of_the_conduction_band_bottom_percent": {"U 5f": 74, "Te 5p": 17, "Pb 6p": 5, "Pb 6s": 1, "Te 5s": 1, "the rest": 2}, "shares_of_the_highest_filled_state_percent": {"Te 5p": 54, "U 5f": 32, "Pb 6s": 11, "Pb 6p": 1, "the rest": 1}, "shares_of_the_lowest_empty_state_percent": {"U 5f": 76, "Te 5p": 15, "Pb 6p": 6, "the rest": 2}}, "structure": {"cell": {"a": 7.847, "b": 13.521, "c": 7.936, "beta": 109.09}, "sites": [["Na", "4g", 0, 0.1672, 0], ["Pb", "2c", 0, 0, 0.5], ["Pb", "4h", 0, 0.3364, 0.5], ["U", "2b", 0, 0.5, 0], ["Te", "4i", 0.261, 0, 0.2479], ["Te", "8j", 0.2388, 0.3409, 0.2373]], "relaxed_in": "r²SCAN+rVV10", "starting_structure": "a calculated one from the Alexandria database"}, "ground_state": {"method": "r²SCAN+rVV10", "program": "our DFT code", "energy_above_hull_meV_per_atom": 13, "magnetic_order": "antiferromagnetic"}, "notes_on_the_results": {"notes": ["Part of Pb 6p lies far down, among the s bands, which pull its lower mark down to −10.1 eV, and can pull its centre too, which comes out at −3.50 eV, so neither is given as a value.", "Part of U 6d lies far down, among the s bands, which pull its lower mark down to −10.6 eV, and can pull its centre too, which comes out at −3.31 eV, so neither is given as a value.", "Energies are from the valence-band top, and states are counted down to −12 eV, or −17 for Pb 6s, Pb 6p, U 6d, Te 5s and Te 5p. A shell may have gaps between its marks, so its centre is a mean and needn't be a level. Weight in a distant band can pull a mark far out, and the centre too.", "The remaining notes are on the crystal's structure and ground state.", "The spins lie 7.8 Å or more apart and hardly couple, so they would be paramagnetic at all but the lowest temperatures.", "The ground state's band edges weren't searched for again with spin–orbit coupling, so its gap with that may be too wide."]}, "run_times": {"this_property": ["Our DFT code, r²SCAN+rVV10 single point with density of states (24 atoms, 36 k-points, 252-point k-mesh for the density of states, spin-polarised): 7.0 min on 16 vCPUs (Intel Xeon)."]}}